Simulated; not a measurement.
{"title": "Selective deposition: binding and first reactions of Hf(NEtMe)₄ [tetrakis(ethylmethylamido)hafnium] on amorphous WO₃ with 4.1 OH per nm² (a model of tungsten's native oxide)", "notation": "A star marks what is bound to the surface. NEtMe is ethylmethylamido.", "series": [{"series": "Selective deposition: Hf(NEtMe)₄ [tetrakis(ethylmethylamido)hafnium] on each surface", "what_changes": "the surface"}, {"series": "Selective deposition: each precursor on amorphous WO₃ with 4.1 OH per nm² (a model of tungsten's native oxide)", "what_changes": "the precursor"}], "method": {"slab": "The slab is a free film of fixed area, which a learned potential quenched from the melt, gave three split water molecules on top, and annealed. r²SCAN+rVV10 then relaxed it, and found no lower form in three anneals of 2 ps from 700 K. Its lower part is held, and its back is bare. For this record DFT relaxed all but the 41 held atoms of the slab's 105 (W₂₄H₆O₇₅), in a periodic cell of 13.00 by 13.00 Å at 120° (1.46 nm²) that is 35 Å high.", "dft": "Plane-wave PAW DFT, with a cutoff of 540 eV (around which the plane waves fade out), the Γ point alone, Gaussian smearing of 0.01 eV and a dipole correction. Each gas is one molecule in a box, at the same cutoff. Structures were converged on r²SCAN+rVV10's own forces, to 0.03 eV/Å unless a doubt says otherwise, by our optimiser, in which a learned potential only chooses the next point. Each energy is then a single point with a search for lower electronic states, magnetic ones included. The values in HSE06-D3(BJ), optB88-vdW and rev-vdW-DF2 are such single points on r²SCAN+rVV10's structures, and not those methods' own minima or saddles. ωB97M-V was run only where r²SCAN+rVV10 gives the slab a gap of over 1.2 eV in all the states concerned.", "search_for_poses": "Poses of the whole molecule were proposed by the learned potential PET-MAD-S 1.6.0 and another learned potential, from 240 starts and by brief heating. DFT relaxed 7 of the lowest. The bound state is the lowest that stayed whole, of those and of the reactions' own starts, and a lower one may exist.", "search_for_reactions": "The sorts of reaction were chosen by rule, from the molecule's groups and the face's sites. Each was searched with the potential PET-MAD (PET-MAD-S 1.6, learned from r²SCAN without spin), with D3(BJ) added, from many docked starts at a few sites of each kind and from the lowest poses, by climbing from half-made bonds and by driving them. A second search with a learned potential proposed further paths. DFT followed the likeliest paths of the likeliest sorts, going by their tops and by how firmly their products are held. A product is its own path's, where one was joined, and a lower one may lie at another site. No barrier was searched for between the gas, the bound state and a path's own start. A lower path, or another reaction altogether, may exist.", "warnings": "The optimiser's points go through the program's interface for dynamics, which can warn of a trajectory's energy whenever the search jumps to an unrelated structure. A real change of electronic state at a given structure shows against its single point, and is then listed as a doubt.", "states": "All of these are r²SCAN+rVV10's, unless a key names another method. An atom's number is its place in the cell, and a bonded neighbour is any atom within about 1.3 times the sum of the covalent radii, which at a saddle can be a mere contact. Energies count from the surface before the step, with any arriving gas far away. An imaginary wavenumber is from DFT's curvature along a direction that the optimiser's model gave, so its size is a lower limit. A slab's gap and edges are those of the whole thin slab at its k-points, surface states and underside included, so they aren't the material's own. Where a molecule has no bound empty level, its LUMO is a state of its box. The dipole is the whole cell's, and is positive where its positive end is on top. Positions are those of the molecule and the atoms that hold it, with the vacuum along +z."}, "known_errors": ["This method's transition states missed our check against measurements: r²SCAN+rVV10 put 18 of 19, mostly of small molecules on silicon and metals, lower against the gas than experiments do, and was off by 0.38 eV on average (76% of their mean size, or 3.7 decades in a rate at 250 °C), and rev-vdW-DF2 by 0.30 eV (59%). A second check judged r²SCAN+rVV10's mean errors by pass marks that we fixed beforehand. Its measurements are mostly of small molecules, and its desorptions mostly of weakly bound ones, near 200 K. The 55 free-energy barriers to desorption from metals were 22% off, mostly too high, which passes, but is no better than guessing one value for all (rev-vdW-DF2 was 30% off, mostly too low, and misses). Without Au and Ag r²SCAN+rVV10's error is 32%, which would miss. The 31 on bare oxides and graphite were 18% off, which passes (rev-vdW-DF2 was 29% off, and misses). The 20 prefactors of desorption were 1.5 decades off, mostly too high, which only just passes, but is no better than guessing one value for all. The 16 free-energy barriers to a first reaction on metals were 26% off, mostly too low, which misses (rev-vdW-DF2 was 26% off, mostly too low, and misses). The 14 free-energy barriers to a layer's decomposition on metals were 51% off, mostly too high, which misses, and is no better than guessing one value for all (rev-vdW-DF2 was 50% off, and misses). The worst was four times too high, in a perfect layer that left its fragments no free site, and 3 more layers gave no value. The 10 chances that a precursor reacts at a collision were 4.2 decades off, too high in 8, which misses, and is no better than guessing one value for all (rev-vdW-DF2 was 4.0 decades off, too high in 8, and misses). About half of those references are our estimates from the dose that saturates a face, whereas the calculation is for its best site. The 12 chances that H₂ or CH₄ reacts at a collision with a metal were 1.6 decades off, too high in 12, which passes (rev-vdW-DF2 was 1.0 decades off, too high in 10, and passes). The 43 full layers' densities were 27% off, which misses. On metals the outcome was right for 42 of 43 molecules that react on heating, and 18 of 27 that leave whole, which misses. Another 5 of its slowest cases hadn't ended. No rate was checked for a precursor of Mo, Ru or Hf, on a native oxide, or for any precursor on a layer.", "In r²SCAN+rVV10, 39 bound states moved by 0.02 eV on average (1% of the binding), and by 0.2 eV at most. The tops of 34 fastest reactions moved by 0.11 eV (11% of the barrier): four were lower by 0.1 to 0.5 eV, and three were higher, the worst by 0.8 and 1.2 eV. Once a slower reaction's top fell by 0.5 eV, which made it the fastest. Both searches share their potentials and their rules for sites, so they can miss the same path.", "Outside the rates, energies are electronic ones, extrapolated to no smearing, with no zero-point, thermal or entropy terms and no spin–orbit coupling. They hold for this slab and coverage, and the slab's size wasn't varied for this case.", "The face is one ideal slab, without steps, defects or impurities other than any that its description names, and it carries one such molecule in each cell.", "These are calculated steps on ideal slabs, and no forecast of whether or where a film grows, even where the methods agree. A rule that we built on such steps called 22 of 50 published cases of selective deposition rightly (44%), where always saying “no selectivity” gets 25."], "doubts": ["This is one patch of 1.5 nm² of one glass, whose sites differ from each other and from other patches'. All of its W is W(VI), where a real native oxide has lower oxides and the metal beneath it, which can take or give electrons.", "Some of these results are doubtful; see the notes after them."], "binding": {"value": {"quantity": "adsorption energy, which is negative where it binds. With its sign turned it's the barrier to desorption, if none lies in the way of adsorption", "eV": {"r²SCAN+rVV10": -1.91, "HSE06-D3(BJ)": -1.82, "optB88-vdW": -2.05, "rev-vdW-DF2": -1.57}, "agreement": "The slab's 4 methods with dispersion agree on the sign, and span 0.48 eV, or 25% of r²SCAN+rVV10's value."}, "relaxed_poses_above_the_lowest_in_r²SCAN+rVV10_eV": "0.00, 0.08, 0.11, 0.12, 0.68, 0.70, 0.71. These are the relaxations' own energies, before any search for a lower magnetic state.", "held_by": "1 bond between its Hf and the face's O and 1 bond between its N and the face's W", "shortest_distances_Å": {"its Hf to the face's O": 2.2, "its N to the face's W": 2.16}, "its_most_stretched_bond": "Hf–N, by 14%", "states": {"the surface alone": {"bonded_neighbours_Å": {"W29": "O74 1.69, O63 1.78, O26 1.82, O18 1.84", "O74": "W29 1.69"}, "bader_charges_e": {"W29": 2.98, "O74": -0.84}, "gap_eV": {"r²SCAN+rVV10": 2.83, "HSE06-D3(BJ)": 3.83}, "band_edges_from_the_vacuum_eV": {"r²SCAN+rVV10": {"highest_filled": -8.19, "lowest_empty": -5.36}, "HSE06-D3(BJ)": {"highest_filled": -8.97, "lowest_empty": -5.14}}, "dipole_e_Å": 0.36}, "the free molecule": {"bonded_neighbours_Å": {"Hf106": "N121 2.03, N109 2.04, N145 2.05, N133 2.05", "N133": "C134 1.45, C132 1.45, Hf106 2.05"}, "bader_charges_e": {"Hf106": 2.41, "N133": -1.27}, "homo_lumo_gap_eV": {"r²SCAN+rVV10": 4.32, "HSE06-D3(BJ)": 4.78}}, "the bound molecule": {"bonded_neighbours_Å": {"W29": "O63 1.77, O74 1.79, O26 1.84, O18 1.95, N133 2.16", "O74": "W29 1.79, Hf106 2.20", "Hf106": "N145 2.01, N109 2.03, N121 2.07, N133 2.33, O74 2.20", "N133": "C134 1.47, C132 1.49, W29 2.16, Hf106 2.33"}, "bader_charges_e": {"W29": 2.98, "O74": -1.06, "Hf106": 2.45, "N133": -1.22, "sum over the atoms from the gas": 0.36}, "gap_eV": {"r²SCAN+rVV10": 0.13, "HSE06-D3(BJ)": 0.81}, "dipole_e_Å": 1.04}}, "vibrations": {"method": "r²SCAN+rVV10, harmonic, with imaginary wavenumbers written as negative", "moving_atoms": "C12H32HfN4O", "zero_point_energy_less_the_reactants_eV": 0.13, "wavenumbers_per_cm": [3127, 3107, 3107, 3107, 3103, 3101, 3098, 3097, 3092, 3086, 3080, 3076, 3071, 3049, 3034, 3026, 3025, 3024, 3016, 3012, 3010, 3005, 3004, 3001, 2994, 2971, 2958, 2955, 2913, 2910, 2904, 2876, 1512, 1511, 1506, 1501, 1500, 1498, 1497, 1494, 1491, 1487, 1482, 1481, 1480, 1477, 1474, 1470, 1469, 1466, 1464, 1460, 1441, 1440, 1437, 1432, 1416, 1388, 1384, 1382, 1378, 1373, 1372, 1368, 1338, 1336, 1332, 1310, 1231, 1228, 1225, 1197, 1177, 1173, 1170, 1167, 1163, 1129, 1128, 1107, 1106, 1096, 1094, 1091, 1071, 1067, 1063, 1056, 1021, 1011, 999, 992, 891, 884, 879, 848, 801, 799, 799, 795, 790, 587, 583, 565, 523, 513, 433, 402, 400, 391, 366, 324, 318, 311, 308, 301, 281, 275, 270, 255, 243, 235, 234, 226, 225, 219, 214, 210, 192, 189, 171, 165, 152, 140, 134, 116, 113, 111, 101, 96, 91, 83, 80, 75, 63, 60, 46, 42, 36, 33]}, "positions_Å": "O18 -6.13 10.52 15.91; O26 -3.78 10.95 14.49; W29 -4.37 9.73 15.73; O63 -4.79 8.19 14.96; O74 -2.73 9.35 16.35; Hf106 -2.59 8.84 18.48; C107 1.51 8.74 19.24; C108 0.14 9.30 19.63; N109 -0.72 9.64 18.50; C110 -0.19 10.71 17.69; H111 1.41 7.85 18.61; H112 2.11 9.47 18.69; H113 2.07 8.46 20.13; H114 0.29 10.18 20.27; H115 -0.38 8.55 20.24; H116 -0.84 10.90 16.83; H117 -0.09 11.64 18.27; H118 0.79 10.45 17.28; C119 -1.98 10.10 22.50; C120 -2.75 10.33 21.20; N121 -3.09 9.13 20.47; C122 -3.92 8.23 21.25; H123 -1.08 9.50 22.32; H124 -2.59 9.58 23.24; H125 -1.67 11.05 22.93; H126 -3.66 10.90 21.45; H127 -2.15 10.98 20.55; H128 -3.37 7.75 22.07; H129 -4.32 7.43 20.62; H130 -4.78 8.76 21.69; C131 -3.51 12.09 17.84; C132 -4.65 11.22 18.35; N133 -4.62 9.81 17.87; C134 -5.83 9.14 18.38; H135 -3.50 12.19 16.74; H136 -2.53 11.72 18.15; H137 -3.63 13.09 18.24; H138 -4.62 11.18 19.44; H139 -5.61 11.66 18.06; H140 -5.75 9.06 19.47; H141 -5.94 8.15 17.95; H142 -6.73 9.72 18.14; C143 -3.61 4.96 19.34; C144 -3.59 6.05 18.28; N145 -2.38 6.86 18.26; C146 -1.17 6.10 18.00; H147 -4.58 4.45 19.33; H148 -3.44 5.37 20.34; H149 -2.84 4.21 19.14; H150 -4.45 6.71 18.43; H151 -3.75 5.59 17.30; H152 -1.30 5.42 17.15; H153 -0.87 5.48 18.86; H154 -0.35 6.78 17.77"}, "notes_on_the_binding": ["HSE06-D3(BJ)'s values are less sure, since the program warned of the surface alone and the bound molecule (dispersion reference change)."], "reactions": [{"sort": "exchange of its NEtMe with the face's O–H", "equation": "O–H* + Hf(NEtMe)₄ → O–Hf(NEtMe)₃* + HNEtMe", "reacting_bonds": {"where_the_path's_search_began": "at an O atom bonded to one W, with the proton of a neighbour, an OH bonded to one W", "bonds_to_form": ["H102–N121", "Hf106–O55"], "bonds_to_break": ["O56–H102"], "bonds_free_to_break_or_stay": ["Hf106–N121"]}, "outcome": "No barrier was found along this path. DFT followed it downhill to the reacted state. It starts 0.47 eV below the reactants apart, with the gas's nearest atom 2.6 Å from one of the surface's. The product has a lower form, which a learned potential found and DFT relaxed, and the way to it wasn't calculated.", "values": [{"quantity": "reaction energy with all the products on the surface, from the reactants apart", "eV": {"r²SCAN+rVV10": -2.57, "HSE06-D3(BJ)": -2.71, "optB88-vdW": -2.72, "rev-vdW-DF2": -2.29}, "agreement": "The slab's 4 methods with dispersion agree on the sign, and span 0.43 eV, or 17% of r²SCAN+rVV10's value."}, {"quantity": "reaction energy with the by-product in the gas, from the reactants apart", "eV": {"r²SCAN+rVV10": -1.58, "HSE06-D3(BJ)": -1.83, "optB88-vdW": -1.69, "rev-vdW-DF2": -1.45}, "agreement": "The slab's 4 methods with dispersion agree on the sign, and span 0.38 eV, or 24% of r²SCAN+rVV10's value."}, {"quantity": "the same, with the product in its settled form", "eV": {"r²SCAN+rVV10": -2.12, "HSE06-D3(BJ)": -2.23, "optB88-vdW": -2.2, "rev-vdW-DF2": -1.91}, "agreement": "The slab's 4 methods with dispersion agree on the sign, and span 0.32 eV, or 15% of r²SCAN+rVV10's value."}, {"quantity": "desorption energy of the by-product, which includes the surface's relaxation afterwards, with no barrier searched for", "eV": {"r²SCAN+rVV10": 0.99, "HSE06-D3(BJ)": 0.89, "optB88-vdW": 1.03, "rev-vdW-DF2": 0.84}, "agreement": "The slab's 4 methods with dispersion agree on the sign, and span 0.19 eV, or 19% of r²SCAN+rVV10's value."}], "notes": ["HSE06-D3(BJ)'s values are less sure, since the program warned of the surface before the step, the path's end, the surface after the step and the settled product (dispersion reference change)."], "states": [{"state": "the path's start", "is": "no minimum, but the point from which DFT's free relaxation began, as the potential's search placed it", "energy_eV": -0.47, "lengths_Å": {"H102–N121": 4.26, "Hf106–O55": 4.55, "O56–H102": 0.98, "Hf106–N121": 2.04}}, {"state": "the path's end", "is": "a minimum", "energy_eV": -2.57, "lengths_Å": {"H102–N121": 1.03, "Hf106–O55": 2.28, "O56–H102": 1.76, "Hf106–N121": 2.33}, "bonded_neighbours_Å": {"O55": "W17 1.75, Hf106 2.28", "O56": "W73 1.73", "H102": "N121 1.03", "Hf106": "N109 2.01, N145 2.03, N133 2.07, N121 2.33, O55 2.28", "N121": "H102 1.03, C122 1.48, C120 1.49, Hf106 2.33"}, "bader_charges_e": {"O55": -1.04, "O56": -0.95, "H102": 0.46, "Hf106": 2.45, "N121": -1.16}, "gap_eV": {"r²SCAN+rVV10": 0.55, "HSE06-D3(BJ)": 1.32}, "dipole_e_Å": 1.41}, {"state": "the surface after the step", "is": "a minimum", "lengths_Å": {"Hf106–O55": 2.07}, "bonded_neighbours_Å": {"O55": "W17 1.78, Hf106 2.07", "O56": "W73 1.71", "Hf106": "N109 2.00, N145 2.02, N133 2.02, O55 2.07"}, "bader_charges_e": {"O55": -1.11, "O56": -0.88, "Hf106": 2.43}, "gap_eV": {"r²SCAN+rVV10": 0.93, "HSE06-D3(BJ)": 1.73}, "band_edges_from_the_vacuum_eV": {"r²SCAN+rVV10": {"highest_filled": -5.18, "lowest_empty": -4.25}, "HSE06-D3(BJ)": {"highest_filled": -5.8, "lowest_empty": -4.07}}, "dipole_e_Å": 1.28}, {"state": "the leaving gas", "is": "a molecule of C₃H₉N", "lengths_Å": {"H102–N121": 1.01}, "bonded_neighbours_Å": {"H102": "N121 1.01", "N121": "H102 1.01, C122 1.45, C120 1.45"}, "bader_charges_e": {"H102": 0.33, "N121": -1.03}, "homo_lumo_gap_eV": {"r²SCAN+rVV10": 5.15, "HSE06-D3(BJ)": 5.6}}, {"state": "the settled product", "bonded_neighbours_Å": {"O55": "W17 1.75, Hf106 2.20", "O56": "W73 1.77, Hf106 2.21", "Hf106": "N133 2.02, N145 2.03, N109 2.05, O55 2.20, O56 2.21"}, "bader_charges_e": {"O55": -1.04, "O56": -1.06, "Hf106": 2.48}, "gap_eV": {"r²SCAN+rVV10": 0.23, "HSE06-D3(BJ)": 0.91}, "dipole_e_Å": 0.9}], "positions_Å": {"the surface after the step": "W17 11.73 0.42 15.60; O55 11.44 0.79 17.32; O56 9.97 3.63 16.61; W73 10.08 3.73 14.91; Hf106 11.92 0.91 19.33; C107 13.17 -2.99 19.75; C108 12.30 -1.94 19.08; N109 11.68 -0.97 19.98; C110 10.85 -1.54 21.01; H111 13.96 -2.53 20.35; H112 12.59 -3.64 20.40; H113 13.64 -3.62 18.99; H114 11.52 -2.45 18.49; H115 12.91 -1.40 18.35; H116 10.32 -0.75 21.55; H117 10.10 -2.23 20.58; H118 11.43 -2.11 21.75; C131 8.87 1.35 19.27; C132 9.38 2.13 20.47; N133 10.83 2.08 20.57; C134 11.33 2.96 21.61; H135 9.19 0.30 19.30; H136 9.22 1.81 18.34; H137 7.78 1.35 19.25; H138 9.05 3.18 20.38; H139 8.92 1.74 21.39; H140 12.42 2.90 21.67; H141 10.93 2.68 22.60; H142 11.05 4.00 21.42; C143 13.19 3.58 18.50; C144 14.34 2.66 18.93; N145 13.88 1.38 19.44; C146 14.99 0.55 19.86; H147 13.58 4.51 18.09; H148 12.55 3.84 19.35; H149 12.57 3.13 17.72; H150 14.94 3.17 19.70; H151 15.01 2.50 18.07; H152 15.56 1.03 20.66; H153 15.68 0.35 19.02; H154 14.63 -0.41 20.23"}}, {"sort": "scission of its Hf–NEtMe bond", "equation": "Hf(NEtMe)₄ → Hf(NEtMe)₃* + NEtMe*", "outcome": "DFT joined no sound path from the reactants to the product. Nor did it find a saddle near the proposed top. The product has a lower form, which a learned potential found and DFT relaxed, and the way to it wasn't calculated. The reaction energy is that form's.", "doubts": ["Some of these results are doubtful; see the notes after them."], "values": [{"quantity": "barrier, from the bound molecule to the constrained top", "eV": {"r²SCAN+rVV10": 0.32, "HSE06-D3(BJ)": 0.24, "optB88-vdW": 0.28, "rev-vdW-DF2": 0.22}, "agreement": "The slab's 4 methods with dispersion span 0.10 eV, or 31% of r²SCAN+rVV10's value."}, {"quantity": "energy of the constrained top, from the reactants apart", "eV": {"r²SCAN+rVV10": -1.59, "HSE06-D3(BJ)": -1.58, "optB88-vdW": -1.77, "rev-vdW-DF2": -1.35}, "agreement": "The slab's 4 methods with dispersion agree on the sign, and span 0.42 eV, or 26% of r²SCAN+rVV10's value."}, {"quantity": "reaction energy with all the products on the surface, from the reactants apart", "eV": {"r²SCAN+rVV10": -2.31, "HSE06-D3(BJ)": -2.21, "optB88-vdW": -2.52, "rev-vdW-DF2": -2.03}, "agreement": "The slab's 4 methods with dispersion agree on the sign, and span 0.49 eV, or 21% of r²SCAN+rVV10's value."}], "notes": ["HSE06-D3(BJ)'s values are less sure, since the program warned of the surface before the step, the surface after the step, the constrained top and the settled product (dispersion reference change)."], "states": [{"state": "the constrained top", "lengths_Å": {"Hf106–O74": 1.97, "N145–W29": 2.06, "Hf106–N145": 3.18, "O74–W29": 1.83}, "bonded_neighbours_Å": {"W29": "O18 1.79, O74 1.83, O63 1.85, O26 1.91, N145 2.06", "O74": "W29 1.83, Hf106 1.97", "Hf106": "O74 1.97, N109 2.01, N133 2.01, N121 2.04, C134 2.85", "N145": "C146 1.46, C144 1.47, W29 2.06"}, "bader_charges_e": {"W29": 3.0, "O74": -1.13, "Hf106": 2.44, "N145": -1.16}, "gap_eV": {"r²SCAN+rVV10": 0.5, "HSE06-D3(BJ)": 1.21}, "dipole_e_Å": 1.13}, {"state": "the settled product", "bonded_neighbours_Å": {"W29": "O74 1.76, O18 1.82, O26 1.93, O63 1.97, N145 1.95", "O74": "W29 1.76, Hf106 2.27", "Hf106": "N133 2.01, N109 2.03, N121 2.06, O52 2.16, O74 2.27", "N145": "C146 1.46, C144 1.47, W29 1.95"}, "bader_charges_e": {"W29": 2.98, "O74": -1.03, "Hf106": 2.49, "N145": -1.16}, "gap_eV": {"r²SCAN+rVV10": 0.13, "HSE06-D3(BJ)": 0.82}, "dipole_e_Å": 1.16}], "notes_on_the_results": {"doubts": ["Its top is no saddle, but a structure on the way that stands in for one, so it's rough.", "In the surface after the step the molecule comes within 2.4 Å of its periodic image, so the values are those of a crowded layer."]}}], "rates": {"about": "Rates are by transition-state theory, from each named method's energies on r²SCAN+rVV10's structures, with a value for each temperature. The spread is the range of the methods' logarithms. rev-vdW-DF2 and optB88-vdW are close kin, so their agreement shows little. Gases are ideal, with their translation, rigid rotation, symmetry number and spin. Calculated vibrations are r²SCAN+rVV10's harmonic ones, of the whole molecule and of the surface's light atoms that it engages. A small imaginary one counts as real, and any under 50 cm⁻¹ is raised to that. Estimated vibrations come from a rule of ours, which turns a gas's rigid motions into soft vibrations and is fitted to calculated ones, so their prefactors are only typical ones. On 919 calculated states, most of them outside that fit, it misses the free energy's thermal part by 12% on average (about 13-fold in a rate at 280 °C), and by far more with bulky ligands, so it's shifted to match a like calculated state where there is one. Every site is taken to cover 0.2 nm², to match the calculated one, to ignore its neighbours and to trap each molecule that strikes it while it's empty. Desorption follows from that by detailed balance. “At once” marks a constant over kT/h, about 10¹³ s⁻¹, where this theory fails and no spread is given. A reaction's rate is how fast an unreacted site is converted for good, if that were its only reaction. A product can fall back until its by-product leaves, or until a further step uses it up, which is assumed to take a second. Only the time that a site spends unreacted is counted, so a rate can exceed that step's. A reaction with no barrier, whose product lies below the bound molecule, is taken straight from the gas, with no wait as that molecule, so its rate is an upper limit. The rate includes the wait for a molecule, so it can't exceed the collisions, and methods that all reach that limit may still differ on the barrier. Tunnelling, other conformers and a weakly bound molecule's free gliding are left out, so the spread isn't the whole error. These are single steps on an ideal face, and not rates of growth.", "celsius": [150, 250, 350, 450], "gas_pressure_Pa": 10, "log10_collisions_with_a_site_per_second": [4.1, 4.1, 4.0, 4.0], "the_whole_molecule": {"vibrations": "calculated", "entropy_of_adsorption_J_per_mol_K_at_250_C_and_1_bar": -270, "desorption": {"log10_prefactor_per_second_at_250_C": 22.0, "arrhenius_activation_energy_eV_at_250_C": {"r²SCAN+rVV10": 1.75, "rev-vdW-DF2": 1.41, "optB88-vdW": 1.89, "HSE06-D3(BJ)": 1.66}, "log10_rate_constant_per_second": {"r²SCAN+rVV10": [1.1, 5.1, 7.8, 9.7], "rev-vdW-DF2": [5.2, 8.4, 10.6, 12.1], "optB88-vdW": [-0.6, 3.8, 6.7, 8.7], "HSE06-D3(BJ)": [2.2, 6.0, 8.5, 10.4], "spread": [5.8, 4.6, 3.9, 3.4]}}, "log10_share_of_sites_taken_if_it_did_not_react": {"r²SCAN+rVV10": [0.0, -1.1, -3.8, -5.7], "rev-vdW-DF2": [-1.1, -4.4, -6.6, -8.1], "optB88-vdW": [0.0, -0.2, -2.6, -4.8], "HSE06-D3(BJ)": [0.0, -1.9, -4.5, -6.4], "spread": [1.1, 4.2, 4.0, 3.3]}}, "reactions": [{"equation": "O–H* + Hf(NEtMe)₄ → O–Hf(NEtMe)₃* + HNEtMe", "note": "No barrier was found on the path to its product, so its rate is an upper limit.", "vibrations": "calculated", "desorption_of_its_by_product": {"log10_prefactor_per_second_at_250_C": 19.1, "arrhenius_activation_energy_eV_at_250_C": {"r²SCAN+rVV10": 0.85, "rev-vdW-DF2": 0.71, "optB88-vdW": 0.89, "HSE06-D3(BJ)": 0.75}, "log10_rate_constant_per_second": {"r²SCAN+rVV10": [8.9, 10.9, 12.2, 13.1], "rev-vdW-DF2": [10.7, 12.3, "at once", "at once"], "optB88-vdW": [8.5, 10.5, 11.9, 12.9], "HSE06-D3(BJ)": [10.2, 11.9, 13.0, "at once"], "spread": [2.2, 1.8, null, null]}}, "log10_chance_that_a_colliding_molecule_reacts_before_it_leaves": {"r²SCAN+rVV10": [0.0, 0.0, 0.0, 0.0], "rev-vdW-DF2": [0.0, 0.0, 0.0, 0.0], "optB88-vdW": [0.0, 0.0, 0.0, 0.0], "HSE06-D3(BJ)": [0.0, 0.0, 0.0, 0.0], "spread": [0.0, 0.0, 0.0, 0.0]}, "log10_rate_per_site_per_second_if_it_were_the_only_reaction": {"r²SCAN+rVV10": [4.1, 4.1, 4.0, 4.0], "rev-vdW-DF2": [4.1, 4.1, 4.0, 4.0], "optB88-vdW": [4.1, 4.1, 4.0, 4.0], "HSE06-D3(BJ)": [4.1, 4.1, 4.0, 4.0], "spread": [0.0, 0.0, 0.0, 0.0]}}, {"equation": "Hf(NEtMe)₄ → Hf(NEtMe)₃* + NEtMe*", "note": "A constrained structure stands in for its transition state, so its rate is rough. By r²SCAN+rVV10 at 250 °C its product mostly falls back, so its rate rests on the assumed further step, and would be higher if that is quicker.", "vibrations": "calculated and estimated", "over_its_transition_state_from_the_bound_molecule": {"log10_prefactor_per_second_at_250_C": 13.1, "log10_rate_constant_per_second": {"r²SCAN+rVV10": [8.7, 9.5, 10.1, 10.6], "rev-vdW-DF2": [9.9, 10.5, 10.9, 11.3], "optB88-vdW": [9.2, 10.0, 10.5, 10.8], "HSE06-D3(BJ)": [9.7, 10.4, 10.8, 11.1], "spread": [1.2, 1.0, 0.8, 0.7]}}, "log10_rate_per_site_per_second_if_it_were_the_only_reaction": {"r²SCAN+rVV10": [4.0, 2.7, -0.6, -3.0], "rev-vdW-DF2": [3.9, 0.1, -2.8, -4.9], "optB88-vdW": [4.1, 3.9, 1.1, -1.5], "HSE06-D3(BJ)": [4.0, 1.8, -1.4, -3.7], "spread": [0.2, 3.8, 3.9, 3.4]}}]}, "notes_on_the_results": {"doubts": ["D3's coefficients for W switch near these structures, by a step of about 0.13 eV for each such atom, so HSE06-D3(BJ)'s values are less sure."]}, "run_times": ["placing of the adsorbate's starts, by geometry alone: 16 s on 4 vCPUs (Intel Xeon).", "relaxations with a learned potential, and not DFT, 2 runs (154 atoms): 2 to 62 s each on one shared H100.", "anneals by molecular dynamics, and relaxations with a learned potential, and not DFT, 3 runs (141 to 154 atoms): 39 to 66 s each on one shared H100.", "search for poses with the learned potential PET-MAD-S 1.6.0 and D3 (154 atoms): 3,968 s on 16 vCPUs (AMD EPYC).", "r²SCAN+rVV10 relaxation, with the learned potential PET-MAD choosing the steps, 16 runs (105 to 154 atoms): 45 to 1,571 s each on 16 vCPUs (AMD EPYC, Intel Xeon).", "r²SCAN+rVV10 single point, with a search for lower electronic states, 14 runs (105 to 154 atoms): 95 to 879 s each on 16 vCPUs (AMD EPYC, Intel Xeon).", "r²SCAN+rVV10 relaxation of a molecule in the DFT code, with the learned potential PET-MAD choosing the steps (49 atoms): 53 s on 16 vCPUs (AMD EPYC).", "r²SCAN+rVV10 single point of a molecule in the DFT code, with a search for lower electronic states (49 atoms): 85 s on 16 vCPUs (AMD EPYC).", "search for the step's paths with the learned potential PET-MAD and D3(BJ), 2 runs (154 atoms): 4,262 to 6,222 s each on 32 vCPUs (Intel Xeon).", "first guesses at the step's saddles with the learned potential PET-MAD and D3(BJ), 2 runs (154 atoms): 754 to 1,357 s each on 16 vCPUs (AMD EPYC, Intel Xeon).", "searches for saddles and their ends with a learned potential, and not DFT, 6 runs (154 atoms): 43 to 554 s each on one shared H100.", "turning groups about their bonds, with no energies, 2 runs: 5 to 6 s each on 4 vCPUs (AMD EPYC, Intel Xeon).", "checks of the proposed structures with the learned potential PET-MAD and D3(BJ), 2 runs (154 atoms): 542 to 1,932 s each on 8 vCPUs (Intel Xeon).", "r²SCAN+rVV10 search for saddles and their ends in the DFT code, with the learned potential PET-MAD choosing the steps, 2 runs (154 atoms): 351 to 11,570 s each on 32 vCPUs (AMD EPYC, Intel Xeon).", "r²SCAN+rVV10 relaxation of a molecule in the DFT code, with the learned potential PET-MAD choosing the steps (13 atoms): 93 s on 8 vCPUs (Intel Xeon).", "r²SCAN+rVV10 single point of a molecule in the DFT code, with a search for lower electronic states (13 atoms): 95 s on 8 vCPUs (Intel Xeon).", "rev-vdW-DF2 single point, with a search for lower electronic states, 6 runs (105 to 154 atoms): 54 to 856 s each on 16 vCPUs (AMD EPYC, Intel Xeon).", "optB88-vdW single point, with a search for lower electronic states, 6 runs (105 to 154 atoms): 71 to 724 s each on 16 vCPUs (AMD EPYC, Intel Xeon).", "HSE06-D3(BJ) single point, with a search for lower electronic states, 5 runs (141 to 154 atoms): 486 to 687 s each on 16 vCPUs (AMD EPYC, Intel Xeon).", "rev-vdW-DF2 single point of a molecule in the DFT code, with a search for lower electronic states (49 atoms): 31 s on 16 vCPUs (AMD EPYC).", "optB88-vdW single point of a molecule in the DFT code, with a search for lower electronic states (49 atoms): 30 s on 16 vCPUs (AMD EPYC).", "HSE06-D3(BJ) single point of a molecule in the DFT code, with a search for lower electronic states (49 atoms): 14 s on one H200.", "rev-vdW-DF2 single point of a molecule in the DFT code, with a search for lower electronic states (13 atoms): 20 s on 8 vCPUs (AMD EPYC).", "optB88-vdW single point of a molecule in the DFT code, with a search for lower electronic states (13 atoms): 22 s on 8 vCPUs (AMD EPYC).", "HSE06-D3(BJ) single point of a molecule in the DFT code, with a search for lower electronic states (13 atoms): 23 s on 8 vCPUs (AMD EPYC).", "HSE06-D3(BJ) single point, with a search for lower electronic states (105 atoms): 20 s on one H200.", "rev-vdW-DF2 single points on 2 structures in the DFT code, with a search for lower electronic states (154 atoms): 145 s on 16 vCPUs (AMD EPYC).", "optB88-vdW single points on 2 structures in the DFT code, with a search for lower electronic states (154 atoms): 149 s on 16 vCPUs (AMD EPYC).", "HSE06-D3(BJ) single points on 2 structures in the DFT code, with a search for lower electronic states (154 atoms): 3,196 s on 16 vCPUs (Intel Xeon).", "search for the lowest product with the learned potential PET-MAD and D3(BJ) (154 atoms): 1,166 s on 16 vCPUs (Intel Xeon).", "r²SCAN+rVV10 search near a path's top in the DFT code, with the learned potential PET-MAD choosing the steps (154 atoms): 730 s on 16 vCPUs (Intel Xeon).", "r²SCAN+rVV10 force constants by finite differences in the DFT code, 23 runs (49 to 154 atoms): 101 to 3,652 s each on 16 vCPUs (AMD EPYC, Intel Xeon).", "r²SCAN+rVV10 force constants by finite differences in the DFT code (13 atoms): 317 s on 8 vCPUs (AMD EPYC)."]}